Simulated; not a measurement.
{"formula": "Ni2P", "space_group": "P-62m", "property": "relaxed structure and ground state", "method": {"name": "PBEsol", "program": "VASP 6.6.1", "in_general": "The crystal is relaxed with density functional theory in VASP, a plane-wave PAW code, using PBEsol, a GGA functional, with spin. DFT starts from a learned potential's guess (PET-MAD or PET-OMat) where that lies near the starting structure, and from the starting structure too where the guess goes far. A few collinear magnetic orders are tried wherever a moment survives, and the relaxation keeps the starting symmetry unless such an order lowers it. All this is at 0 K, for perfectly ordered crystals, without zero-point energy, spin–orbit coupling, a Hubbard U or long-range dispersion forces. VASP gives the energies, forces and stresses, and our own optimiser moves the atoms and the cell, with the stress corrected for the finite cutoff."}, "values": {"volume_Å3_per_atom": 10.77, "density_g_per_cm3": 7.62, "formation_energy_eV_per_atom": -0.561, "band_gap_eV": 0.0, "magnetic_order": "none"}, "structure": {"cell": {"a": 5.806, "c": 3.32}, "sites": [["Ni", "3f", 0.3998, 0, 0], ["Ni", "3g", 0.7405, 0, 0.5], ["P", "1a", 0, 0, 0], ["P", "2d", "1/3", "2/3", 0.5]], "relaxed_in": "PBEsol", "starting_structure": "a measured one from the Crystallography Open Database", "before_relaxation": {"space_group": "P-62m", "cell": {"a": 5.859, "c": 3.382}, "sites": [["Ni", "3f", 0.4043, 0, 0], ["Ni", "3g", 0.7425, 0, 0.5], ["P", "1a", 0, 0, 0], ["P", "2d", "1/3", "2/3", 0.5]]}}, "measured": ["Measured at an unlisted temperature: a = 5.859 Å and c = 3.382 Å (Arkiv foer Kemi 23, 335, 1965; COD 1537576). The relaxed volume is 3.6% smaller. In the measured cell, the relaxed fractional coordinates put every atom within 0.03 Å of its measured place."], "notes_on_the_results": {"notes": ["Relaxed Ni₂P: space group P-62m, 9 atoms in the primitive cell, 10.77 Å³ per atom, 7.62 g/cm³", "Neighbours: Ni1 has 5 P (1 at 2.32 and 4 at 2.43 Å) and 6 Ni (2 at 2.58 and 4 at 2.63 Å). Ni2 has 4 P (2 at 2.18 and 2 at 2.24 Å) and 8 Ni (2 at 2.58, 2 at 2.61 and 4 at 2.63 Å) [NiP₄ tetrahedron, angles 96 to 115°]. P1 has 9 Ni (6 at 2.24 and 3 at 2.32 Å) [PNi₉ tricapped trigonal prism]. P2 has 9 Ni (3 at 2.18 and 6 at 2.43 Å) [PNi₉ tricapped trigonal prism].", "Formation energy: −0.561 eV per atom, from ferromagnetic fcc Ni (space group Fm-3m) and black P (space group Cmce; measured enthalpies usually start from red P or else from white P, which lies higher).", "Magnetism: no moments. No lower state came from starting with parallel spins.", "Band gap (PBEsol): none, so it is a metal. The density of states at the Fermi level, averaged over about 0.1 eV, is 0.68 per eV per atom."]}, "run_times": {"this_calculation": ["VASP, PBEsol single point, 4 runs (9 atoms): from 32 s (360 k-points, light settings) to 68 s (360 k-points, spin-polarised, light settings) on 16 vCPUs, summing to 3.1 min.", "The learned potential PET-OMat, finite-difference Hessian to precondition DFT's relaxation, 2 runs (9 atoms): 9 to 12 s each on 4 vCPUs (AMD EPYC).", "VASP, PBEsol relaxation, 2 runs (9 atoms, 3 steps): 73 s (225 k-points) and 2.0 min (588 k-points) on 16 vCPUs (AMD EPYC).", "VASP, PBEsol single point with band energies (9 atoms, 588 k-points, bands at 120 k-points): 2.2 min on 16 vCPUs (AMD EPYC).", "Together these used 2.3 vCPU-hours."]}}